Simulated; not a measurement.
{"formula": "YCrS3", "space_group": "Pnma", "property": "magnetic ordering temperature, exchange couplings and magnons", "method": {"name": "r²SCAN fit to collinear orders' energies, with a classical Monte Carlo", "program": "The DFT code and UppASD 6.0.2", "known_error": "On insulators in our tests, it came within a quarter of the measured ordering temperature for 8 of 17, and was mostly too high."}, "notes": ["The couplings are from the energies of collinear orders, with the relaxed crystal held. 19 runs were made, in cells of up to 60 atoms. The k-meshes have 60 to 180 points.", "The magnons are from linear spin-wave theory without anisotropy.", "The Curie–Weiss temperature is much rougher than an ordering temperature, and can have the wrong sign where couplings compete.", "A coupling's neighbours are the number of such pairs that an atom of its first site has, on average.", "With the same couplings, quantum spins S would have mean-field and Curie–Weiss temperatures (S + 1)/S times as large as these classical ones.", "For Cr, Mn, Fe and Ni, r²SCAN's couplings are about 1.2 to 2.2 times too strong (judging by Alaei et al., arXiv:2504.15764). Classical spins order too low, which partly hides that in the temperature.", "The remaining notes are on the crystal's structure and ground state.", "r²SCAN can choose the wrong magnetic order, or give one to a crystal that really has none."], "caution": "Some of these results are doubtful; see the notes after them.", "structure": {"cell": {"a": 7.621, "b": 3.707, "c": 12.871}, "sites": [["Y", "4c", 0.0897, 0.25, 0.1717], ["Cr", "4c", 0.3443, 0.25, 0.9502], ["S", "4c", 0.1929, 0.25, 0.7891], ["S", "4c", 0.3416, 0.25, 0.5079], ["S", "4c", 0.4852, 0.25, 0.1132]], "relaxed_in": "r²SCAN", "starting_structure": "a guess, made by putting other elements into another crystal's structure, and relaxing or resizing it with learned potentials"}, "values": {"neel_temperature_K": 136, "mean_field_temperature_K": 292, "curie_weiss_temperature_K": -100, "model_keeps_the_order": true, "magnon_bandwidth_meV": 68, "fastest_magnon_speed_km_per_s": 14, "slowest_magnon_speed_km_per_s": 7.3, "mean_spins_with_what_they_induce_μB": {"Cr": 3.0}, "chief_couplings": [{"pair": "Cr–Cr", "distance_Å": 3.27, "neighbours": 2, "spins": "opposed", "J_meV": -23.3}, {"pair": "Cr–Cr", "distance_Å": 3.71, "neighbours": 2, "spins": "parallel", "J_meV": 12.0}, {"pair": "Cr–Cr", "distance_Å": 6.18, "neighbours": 2, "spins": "opposed", "J_meV": -0.31}, {"pair": "Cr–Cr", "distance_Å": 6.41, "neighbours": 2, "spins": "opposed", "J_meV": -0.25}, {"pair": "Cr–Cr", "distance_Å": 6.85, "neighbours": 4, "spins": "parallel", "J_meV": 1.0}, {"pair": "Cr–Cr", "distance_Å": 7.41, "neighbours": 2, "spins": "parallel", "J_meV": -1.5}, {"pair": "Cr–Cr", "distance_Å": 7.41, "neighbours": 4, "spins": "opposed", "J_meV": -0.7}]}, "ground_state": {"method": "r²SCAN", "program": "dft", "energy_above_hull_meV_per_atom": 32, "magnetic_order": "antiferromagnetic"}, "notes_on_the_results": {"notes": ["They are fitted to E = −Σ J e·e over pairs of unit vectors, so a positive J favours parallel spins. There are 8 couplings, out to 7.4 Å, which take in those of longer bonds. Of the couplings, 1 is too small to tell from none, and taken as none. The fit misses the energies by 0.23 meV per spin, where those energies span 53 meV per spin.", "All of one atom's couplings add up to: Cr +75.6 meV. In such a sum each counts as positive where it favours this order. In the model, parallel spins lie 51 meV per spin above this order, with the structure held.", "In the model this order is stable against every small turn, so no spiral, canting or other order lies lower.", "Once relaxed, the crystal with parallel spins lies only 9.1 meV per spin above this order, which is far less than in the model. So that state has another structure or other moments, which the model leaves out.", "The remaining notes are on the crystal's structure and ground state.", "Without a U, the gap in r²SCAN of a compound with moments on an open d shell can be several times too narrow."]}, "run_times": {"this_property": ["r²SCAN single point, 9 runs (spin-polarised): from 73 s to 7.4 min (both of those: 20 atoms, 180 k-points) on 4 vCPUs (Intel Xeon), summing to 35 min.", "r²SCAN single point, 10 runs (spin-polarised): from 58 s (40 atoms, 108 k-points) to 11 min (60 atoms, 60 k-points) on 16 vCPUs (Intel Xeon), summing to 59 min.", "UppASD, classical Heisenberg Monte Carlo temperature scan with the model's ground state and spin waves (4 spins and 36 couplings per cell, supercells of some thousands of spins): 22 s on 16 vCPUs (Intel Xeon).", "Together these used 18 vCPU-hours."]}}